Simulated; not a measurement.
{"formula": "Na3Ca3GaP4", "space_group": "P6_3mc", "property": "second-order optical susceptibility", "method": {"name": "r²SCAN perturbation theory to third order, for the electrons at low frequency with the ions held", "program": "The DFT code, with our own scripts for the figures over directions", "known_error": "In our tests on CdTe, ZnGeP₂, GaAs and ZnO, whose gaps in r²SCAN are under 1.5 eV, the largest entries were 1.2, 1.2, 1.35 and 3.2 times those measured with infrared light (ZnO's by Zu et al., arXiv:2304.14532), and a smaller entry was far rougher."}, "notes": ["The response has local fields but no excitons, and keeps r²SCAN's own gap, which is about 1.1 eV on its k-mesh, though a mesh can miss the band edges.", "d is half of χ⁽²⁾, in Voigt's notation with x along a and z along c. Symmetry, and Kleinman's at low frequency, gives the entries that aren't listed, and all change sign in the inverted crystal.", "A powder's d is Kurtz and Perry's root mean square over orientations, which ignores phase matching. The largest d is a size, without its sign.", "The remaining notes are on the crystal's structure and ground state.", "The gap in r²SCAN is typically 20 to 30% too narrow, by our tests."], "structure": {"cell": {"a": 9.15, "c": 7.017}, "sites": [["Na", "6c", 0.1364, 0.8636, 0], ["Ca", "6c", 0.4757, 0.5243, 0.3272], ["Ga", "2b", "1/3", "2/3", 0.7064], ["P", "2b", "1/3", "2/3", 0.0551], ["P", "6c", 0.1913, 0.8087, 0.5998]], "relaxed_in": "r²SCAN", "starting_structure": "a measured one from the Crystallography Open Database"}, "values": {"powder_d_pm_per_V": 15.1, "largest_d_with_pump_and_harmonic_polarised_alike_pm_per_V": 24.1, "light_polarised_for_that_d": "along c", "d_pm_per_V": {"d33": 24.1, "d31": -14.8}, "refractive_indices_for_light_polarised": {"across c": 2.546, "along c": 2.673}, "miller_ratio_pm_per_V": 0.081}, "ground_state": {"method": "r²SCAN", "program": "dft", "energy_above_hull_meV_per_atom": 0, "magnetic_order": "none"}, "notes_on_the_results": {"notes": ["Miller's ratio is the powder's d over the cube of the mean linear susceptibility. The run bounds its own numerical error at 0.04 pm/V in an entry of d."]}, "run_times": {"this_property": ["r²SCAN DFPT Raman tensors and χ⁽²⁾ with their ground state (22 atoms, 36 k-points, 175-point k-mesh for the density and further k-points of its own for the field's response): 5.3 min on 16 vCPUs (AMD EPYC)."]}}